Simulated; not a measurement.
{"property": "adsorption energy", "adsorbate": "Co2(CO)8", "adsorbate_name": "dicobalt octacarbonyl", "adsorbate_formula": "C8Co2O8", "surface": "bare CoSi₂(111), ending in a Si–Co–Si trilayer", "definition": "The energy of the slab with one adsorbate, less those of the relaxed clean slab and the free adsorbate, so that a negative one means binding. It has no zero-point, thermal or spin–orbit term.", "method": "Plane-wave PAW DFT, with a dipole correction and Gaussian smearing of 0.2 eV, extrapolated to none. r²SCAN+rVV10 relaxed the slabs at a cutoff of 570 eV with a shifted 3×3 mesh. rev-vdW-DF2 and vdW-DF2 each relaxed the lowest structure and its references again, with no search of its own (so a looser form may be lower in it) and with the slab scaled to its own lattice, at 510 eV (570 for vdW-DF2). The free adsorbate is in a box, at Γ with 0.01 eV of smearing, relaxed from a conformer that the learned potential OrbMol chose. The DFT code's cutoffs are the middle of a smooth edge, and its single points have its search for lower electronic states. The slab's runs have no spin, and that with the adsorbate was tested for a magnetic state.", "slab": "The slab was cut from the bulk crystal, with 3 Si–Co–Si trilayers. The lowest is held at the bulk's places. Its cell has 54 Si and 27 Co, and one adsorbate on one side, which is 0.91 per nm².", "search": "The learned potential PET-MAD with D3 and another learned potential proposed poses from 240 starts and 64 further moves. DFT took a few steps in 11 trials, and went on to relax 6. The search was for the whole molecule, and didn't look for its reactions, whose products may lie much lower. Starts were put in contact, so a barrier may lie between the gas and a structure here.", "known_errors": "This sort of face wasn't checked against measurements. On others r²SCAN+rVV10 mostly bound small adsorbates too strongly, with mean errors of 23% for atoms, radicals and CO on bare metals, 31% for other molecules there and 41% on bare conducting compounds. Against the RPA on its own structures, on Cu, Ru, Mo and TiN, r²SCAN+rVV10 bound molecules more strongly by 0.42 eV on average (44%, in 38 cases), and atoms and radicals by 0.45 eV (12%, in 17). rev-vdW-DF2 did so by 21% and 13%. In 70 random cases, two searches that were at least as thorough as this one differed by over 0.05 eV in five (by up to 1.2 eV, or about 50%), and in a sixth only one of them found a minimum with the molecule whole. So a lower structure is missed in a few per cent or more. In 25 cases, 1.3 to 2 times the area moved the energy by 0.02 eV on average (1%), and 0.19 at most. On ten metallic faces two more held layers moved CO's and O's energies by 0.06 eV on average (2%), and by 0.13 at most.", "adsorption_energy_eV": {"r²SCAN+rVV10": -1.2, "vdW-DF2": 0.08}, "lower_product_from_another_start": {"about": "So in r²SCAN+rVV10 the whole adsorbate is at best metastable. The barrier to this wasn't calculated and may be high, and other products may lie lower.", "binding": "It is split into 2 × C4CoO4 (bonded to the surface's Co and Si). Within the adsorbate 1 Co–Co bond opened.", "energy_from_the_same_zero_eV": {"r²SCAN+rVV10": -3.24, "rev-vdW-DF2": -2.6, "vdW-DF2": -0.93}}, "in_r²SCAN+rVV10": {"geometry": {"about": "A bond here is a distance within 0.4 Å of the sum of two covalent radii, or 0.3 Å with H.", "binding": "1 of its C is bonded to 1 Co of the surface; 1 of its O is bonded to 1 Si of the surface; 1 of its Co is bonded to 1 Si of the surface.", "bonds_to_the_surface": {"adsorbate C (which had bonds to 1 Co and 1 O) to surface Co": {"ang": [1.84], "bond_index_ICOBI": [0.64]}, "adsorbate O (which had bonds to 1 C) to surface Si": {"ang": [1.78], "bond_index_ICOBI": [0.52]}, "adsorbate Co (which had bonds to 4 C and 1 Co) to surface Si": {"ang": [2.41], "bond_index_ICOBI": [0.33]}}, "height_of_its_lowest_C_over_the_outermost_Si_ang": 1.25, "its_most_changed_bonds_free_and_adsorbed_ang": {"Co–C": [[1.773, 1.954], [1.773, 1.795], [1.77, 1.785], [1.77, 1.779]], "C–O": [[1.141, 1.313], [1.144, 1.14], [1.144, 1.141], [1.144, 1.142]], "Co–Co": [[2.588, 2.707]]}, "angles_free_and_adsorbed_deg": {"at its bonded C": [[177.0], [117.5]]}, "largest_move_in_the_slab_but_for_H_ang": {"Co": 0.14}, "shortest_distance_to_its_periodic_images_ang": 5.78}, "parts_of_the_energy_eV": {"straining_the_slab": 0.17, "straining_the_adsorbate": 2.78, "between_its_periodic_images_without_the_slab": -0.01, "joining_the_two_in_those_shapes": -4.14}, "rVV10's_term_within_the_whole_eV": -0.75, "bader_charges_e": {"net_on_the_adsorbate's_atoms": -0.94, "at_its_closest_bonds_before_and_after": {"adsorbate C (which had bonds to 1 Co and 1 O)": [1.03, 0.28], "surface Co": [-1.02, -0.79], "adsorbate O (which had bonds to 1 C)": [-1.18, -1.35], "adsorbate Co (which had bonds to 4 C and 1 Co)": [0.66, 0.54]}}, "dipole_of_the_free_adsorbate_debye": 0.01, "work_function_clean_and_covered_eV": [5.33, 4.83], "d_band_centre_of_the_clean_site_from_the_fermi_level_eV": {"Co": -1.27}, "other_relaxed_structures": [{"binding": "1 of its C is bonded to 1 Co of the surface; 1 of its O is bonded to 1 Si of the surface; 1 of its Co is bonded to 1 Si of the surface; 1 of its C is bonded to 1 Si of the surface. Within the adsorbate 2 Co–C bonds formed.", "closest_bonds": ["adsorbate C (which had bonds to 1 Co and 1 O) to surface Co, 1.84 Å", "adsorbate O (which had bonds to 1 C) to surface Si, 1.70 Å"], "energy_from_the_same_zero_eV": -1.15}, {"binding": "1 of its C is bonded to 1 Co and 1 Si of the surface; 1 of its C is bonded to 1 Co of the surface; 1 of its Co is bonded to 1 Si of the surface; 2 of its O are each bonded to 1 Si of the surface; 1 of its C is bonded to 1 Si of the surface. Within the adsorbate 2 Co–C bonds formed.", "closest_bonds": ["adsorbate C (which had bonds to 1 Co and 1 O) to surface Co, 1.87 Å", "adsorbate C (which had bonds to 1 Co and 1 O) to surface Co, 1.95 Å"], "energy_from_the_same_zero_eV": -1.11}, {"binding": "No atom of it is within bonding distance of the surface, and it has no ordinary hydrogen bond.", "energy_from_the_same_zero_eV": -0.53}], "structure": {"about": "In Å, from the slab's nearest atom, with z along the outward normal.", "cell_ang": [[11.259, 0.0, 0.0], [-5.629, 9.75, 0.0], [0.0, 0.0, 29.0]], "adsorbate": ["Co 3.34 0.27 2.49", "C 3.71 2.00 2.75", "O 4.01 3.08 2.96", "C 5.01 -0.29 2.85", "O 6.06 -0.68 3.04", "C 1.82 0.60 1.30", "O 0.66 0.10 1.65", "C 2.60 -1.29 2.91", "O 2.17 -2.31 3.19", "Co 2.19 0.83 4.88", "C 0.92 -0.31 5.38", "O 0.11 -1.01 5.75", "C 1.14 1.87 3.89", "O 0.44 2.58 3.34", "C 3.57 -0.15 5.36", "O 4.42 -0.79 5.79", "C 2.60 2.15 5.98", "O 2.84 2.98 6.72"], "nearest_atoms_of_the_slab": ["Si 0.00 0.00 0.00", "Co 1.97 1.13 -0.46", "Si 3.88 -0.02 0.16", "Si 1.93 3.35 0.06", "Si 1.97 -1.02 -1.35", "Co 0.06 -2.14 -0.72", "Si 1.93 -3.24 -0.04", "Si 5.72 3.29 0.05", "Si 7.58 0.05 0.02", "Co -1.80 1.12 -0.65", "Si 0.09 2.20 -1.35", "Si 3.82 2.19 -1.36", "Co 3.82 4.35 -0.58", "Co 5.69 1.12 -0.61", "Co 3.82 -2.14 -0.61"]}}, "as_the_other_functionals_relaxed_it": {"rev-vdW-DF2": {"lattice_longer_by_percent": 0.8, "bond_from_its_C_to_Co_ang": 1.86}, "vdW-DF2": {"lattice_longer_by_percent": 3.1, "bond_from_its_C_to_Co_ang": 1.9}}, "orbital_levels_from_the_vacuum_eV": {"about": "An empty level within 1.2 eV of the vacuum is left out.", "r²SCAN+rVV10": {"free_adsorbate": {"highest_filled": -6.32, "lowest_empty": -3.67}}}, "runs_below": "They are those on the slab with its adsorbate, and any that ran out of memory. The references' had like inputs, and are left out with their warnings. The first steps were stopped after six on purpose, which the DFT code can call a failure.", "run_times": ["relaxations with a learned potential, and not DFT (99 atoms): 67 s on one shared H100.", "search for poses with the learned potential PET-MAD-S 1.6.0 and D3 (99 atoms): 1,563 s on 16 vCPUs (AMD EPYC).", "r²SCAN+rVV10 first steps from several poses in the DFT code, 4 runs (99 atoms): 386 to 1,663 s each on 8 vCPUs (AMD EPYC).", "r²SCAN+rVV10 relaxation, 6 runs (99 atoms): 185 to 1,866 s each on 8 vCPUs (AMD EPYC).", "r²SCAN+rVV10 single point (99 atoms): 1,047 s on 16 vCPUs (AMD EPYC).", "r²SCAN+rVV10 single point, 4 runs (99 atoms): 381 to 419 s each on 8 vCPUs (AMD EPYC).", "rev-vdW-DF2 relaxation, 2 runs (99 atoms): 653 to 1,155 s each on 8 vCPUs (AMD EPYC).", "rev-vdW-DF2 single point, 2 runs (99 atoms): 104 to 116 s each on 8 vCPUs (AMD EPYC).", "vdW-DF2 relaxation, 2 runs (99 atoms): 1,415 to 1,588 s each on 8 vCPUs (AMD EPYC).", "vdW-DF2 single point, 2 runs (99 atoms): 148 to 157 s each on 8 vCPUs (AMD EPYC)."]}